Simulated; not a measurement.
{"formula": "Ag2FeSiS4", "space_group": "Pc", "property": "magnetic ordering temperature, exchange couplings and magnons", "method": {"name": "r²SCAN fit to collinear orders' energies, with a classical Monte Carlo", "program": "The DFT code and UppASD 6.0.2", "known_error": "On insulators in our tests, it came within a quarter of the measured ordering temperature for 8 of 17, and was mostly too high."}, "notes": ["These values belong to the calculated collinear order, which may well not be the real one, and another order would have others.", "The couplings are from the energies of collinear orders, with the relaxed crystal held. 21 runs were made, in cells of up to 32 atoms. The k-meshes have 30 to 60 points.", "The model leaves out anisotropy, which can hold a collinear order against a small gain.", "The Curie–Weiss temperature is much rougher than an ordering temperature, and can have the wrong sign where couplings compete.", "A coupling's neighbours are the number of such pairs that an atom of its first site has, on average.", "With the same couplings, quantum spins S would have mean-field and Curie–Weiss temperatures (S + 1)/S times as large as these classical ones.", "For Cr, Mn, Fe and Ni, r²SCAN's couplings are about 1.2 to 2.2 times too strong (judging by Alaei et al., arXiv:2504.15764). Classical spins order too low, which partly hides that in the temperature.", "The remaining notes are on the crystal's structure and ground state.", "r²SCAN can choose the wrong magnetic order, or give one to a crystal that really has none."], "caution": "Some of these results are doubtful; see the notes after them.", "structure": {"cell": {"a": 6.436, "b": 6.607, "c": 10.084, "beta": 129.01}, "sites": [["Ag", "2a", 0, 0.1489, 0], ["Ag", "2a", 0.2359, 0.3214, 0.7452], ["Fe", "2a", 0.7458, 0.3178, 0.2396], ["Si", "2a", 0.5008, 0.1857, 0.4935], ["S", "2a", 0.1523, 0.1983, 0.4767], ["S", "2a", 0.4116, 0.3171, 0.2694], ["S", "2a", 0.6124, 0.1237, 0.0062], ["S", "2a", 0.8211, 0.3405, 0.7203]], "relaxed_in": "r²SCAN", "starting_structure": "a calculated one from the Materials Project"}, "values": {"neel_temperature_K": null, "mean_field_temperature_K": null, "curie_weiss_temperature_K": -34, "model_keeps_the_order": false, "magnon_bandwidth_meV": null, "mean_spins_with_what_they_induce_μB": {"Fe": 4.0}, "chief_couplings": [{"pair": "Fe–Fe", "distance_Å": 5.64, "neighbours": 2, "spins": "opposed", "J_meV": -0.39}, {"pair": "Fe–Fe", "distance_Å": 6.44, "neighbours": 2, "spins": "opposed", "J_meV": -0.36}, {"pair": "Fe–Fe", "distance_Å": 6.56, "neighbours": 2, "spins": "parallel", "J_meV": -0.91}, {"pair": "Fe–Fe", "distance_Å": 6.61, "neighbours": 2, "spins": "opposed", "J_meV": -1.05}, {"pair": "Fe–Fe", "distance_Å": 6.61, "neighbours": 2, "spins": "parallel", "J_meV": -0.47}, {"pair": "Fe–Fe", "distance_Å": 7.84, "neighbours": 2, "spins": "opposed", "J_meV": -1.22}]}, "ground_state": {"method": "r²SCAN", "program": "dft", "energy_above_hull_meV_per_atom": 6, "magnetic_order": "antiferromagnetic"}, "notes_on_the_results": {"notes": ["They are fitted to E = −Σ J e·e over pairs of unit vectors, so a positive J favours parallel spins. There are 7 couplings, out to 7.8 Å, which take in those of longer bonds. Of the couplings, 1 is too small to tell from none, and taken as none. The fit misses the energies by 0.30 meV per spin, where those energies span 6.7 meV per spin. So large a misfit could hide weak couplings that matter, so the results are rough.", "All of one atom's couplings add up to: Fe +3.27 meV. In such a sum each counts as positive where it favours this order. In the model, parallel spins lie 6.0 meV per spin above this order, with the structure held.", "Cooled in UppASD, the model ends in another collinear order, 0.66 meV per spin below this order. That gain is 28.9% of the cooled state's energy. In that state the Fe–Fe pairs at 6.56 Å that are parallel in this order have a mean cosine of −1.00, and the Fe–Fe pairs at 6.61 Å that are opposed in this order have a mean cosine of +1.00.", "In a classical Monte Carlo (UppASD) the cooled state orders at 11 K, against 18 K in mean field. Since that state isn't the collinear order that was calculated, neither of its temperatures is given as a value.", "The remaining notes are on the crystal's structure and ground state.", "Without a U, the gap in r²SCAN of a compound with moments on an open d shell can be several times too narrow."]}, "run_times": {"this_property": ["r²SCAN single point, 21 runs (spin-polarised): from 25 s (16 atoms, 60 k-points) to 3.0 min (32 atoms, 32 k-points) on 16 vCPUs, summing to 29 min.", "UppASD, classical Heisenberg Monte Carlo temperature scan with the model's ground state (4 spins and 24 couplings per cell, supercells of some thousands of spins): 47 s on 16 vCPUs (AMD EPYC).", "Together these used 7.9 vCPU-hours."]}}